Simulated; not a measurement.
{"formula": "W3Mn8Al", "space_group": "P3m1", "property": "magnetic moments under pressure", "method": {"name": "r²SCAN, from cells of slightly less and more volume with the shape and atoms relaxed, at 0 K", "program": "dft", "known_error": "In our tests of r²SCAN on three strongly magnetic metals, the net moment's fall with pressure was within 12% of the measured one in two of them, but three times too small in YFe₂, and in 29 crystals whose d ln m/d ln V was 1 or more, another meta-GGA found no magnetic order in half, and typically differed by a factor of two in the rest."}, "notes": ["r²SCAN can give V, Cr or Mn moments that are too large, or that the real metal lacks, and may then make it far too soft. In one test, on ten metals in which a third or more of the atoms were of those elements and had at least 1 μB, three bulk moduli were 24 to 43% below the measured ones, and the rest within 18%.", "The values leave out spin–orbit coupling.", "The remaining notes are on the crystal's structure and ground state.", "A non-collinear magnetic order, of which none was calculated, may be lower.", "r²SCAN can give a metal moments that are too large, or that the real one lacks, and can choose the wrong order."], "caution": "The crystal's structure or ground state is in some doubt; see the notes after the results.", "structure": {"cell": {"a": 4.841, "c": 7.777}, "sites": [["W", "1a", 0, 0, 0], ["W", "1a", 0, 0, 0.3548], ["W", "1b", "1/3", "2/3", 0.4871], ["Mn", "1c", "2/3", "1/3", 0.4195], ["Mn", "1c", "2/3", "1/3", 0.9197], ["Mn", "3d", 0.4941, 0.5059, 0.1705], ["Mn", "3d", 0.8397, 0.1603, 0.6728], ["Al", "1b", "1/3", "2/3", 0.8545]], "relaxed_in": "r²SCAN", "starting_structure": "a calculated one, made by putting other elements into a structure from the Materials Project or the Crystallography Open Database and relaxing it with the learned potential PET-OMat"}, "values": {"log_moment_slope_with_log_volume": 2.65, "hydrostatic_bulk_modulus_GPa": 121}, "ground_state": {"method": "r²SCAN", "program": "dft", "energy_above_hull_meV_per_atom": 126, "magnetic_order": "antiferromagnetic"}, "notes_on_the_results": {"notes": ["With 2% less and more volume (steps of 0.02 in ln V), and the shape and atoms relaxed, in the same magnetic order, the pressure changes by +2.57 and −2.26 GPa, which is a bulk modulus of 121 GPa. Each 1% of volume changes a by 0.38% and c by 0.25%.", "The integral of the spin density's size, which is 1.86 μB per atom, changes by −5.42% when squeezed and by +5.20% when stretched, so d ln m/d ln V is 2.65.", "The remaining notes are on the crystal's structure and ground state.", "In its magnetic order, a distortion strains the crystal by up to 0.7% and shifts atoms by up to 0.07 Å, which is averaged out in the structure that is given."]}, "run_times": {"this_property": ["r²SCAN relaxation in a fixed cell, 7 runs (24 atoms, 294 k-points, spin-polarised): from 2.7 min (4 steps) to 5.9 min (5 steps) on 16 vCPUs (Intel Xeon), summing to 31 min."]}}